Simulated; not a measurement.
{"formula": "ZrGeO4", "space_group": "I4_1/a", "property": "band gap's change with temperature", "method": {"name": "the non-adiabatic theory of Allen, Heine and Cardona, with r²SCAN's electrons and harmonic phonons from displaced atoms in a supercell, and a learned potential's thermal expansion", "program": "VASP 6.6.1, with our DFT code for the Born charges, the electronic permittivity and the expansion's effect on the gap; UPET 0.3.1 for the learned potentials; phonopy 4.13.0 to test the phonons; and our own scripts for the force constants, the longest polar waves, Fröhlich's estimate and the expansion", "known_error": "In our tests on tetrahedral group IV, III–V and II–VI semiconductors, 12 slopes near 300 K were typically 12% off measurement, mostly too gentle, and 15 zero-point shifts 40% off (most against the values in Miglio et al., arXiv:2011.12765), mostly too large in size, but other crystals may err far more: in LiH the method missed nearly all of the gap's measured fall from 0 to 300 K."}, "notes": ["Each shift, and each change of the cell, is from the static crystal, whose atoms are at rest. A band edge's shift is positive upward in energy. The edges' wave vectors are the ground state's, and a real or warm crystal may order its valleys otherwise. Excitons, spin–orbit coupling and the phonons' anharmonicity are left out.", "The thermal expansion is by the quasi-harmonic approximation to first order, in the learned potential PET-OMAD, on a structure that the potential relaxed and DFT didn't. Its strains are put on the cell that is given, and DFT gives their effect on the gap.", "Such potentials' expansions are typically 10 to 20% off measurement, and sometimes far more, and they often err on which axis expands more.", "The phonons were calculated in one supercell, of 96 atoms and with one wave vector for its electrons, and interpolated to a mesh of 18×18×18, with a correction for longer polar waves.", "A broadening of the levels by 20 meV leaves the polar phonons' part of the slope unsure by about 20%, and usually too steep.", "Fröhlich's binding, αħω, is what the field of the polar phonons alone would give a carrier at its band edge, and is only for comparison. Its mass is the square of the mean of √m over directions and over the edge's bands, a polar phonon's energy from the edge.", "A band edge's k is in the reciprocal vectors of the cell that is given.", "The gap at 300 K is the ground state's gap plus the shift, so it has that gap's error.", "The remaining notes are on the crystal's structure and ground state.", "The gap in r²SCAN is typically 20 to 30% too narrow, by our tests."], "structure": {"origin_choice": 2, "cell": {"a": 4.873, "c": 10.594}, "sites": [["Zr", "4a", 0, 0.25, 0.125], ["Ge", "4b", 0, 0.25, 0.625], ["O", "16f", 0.1721, 0.0165, 0.2934]], "relaxed_in": "r²SCAN", "starting_structure": "a measured one from the Crystallography Open Database"}, "values": {"slope_at_300_K_meV_per_K": -0.73, "zero_point_shift_meV": -579, "shift_at_300_K_meV": -687, "change_from_0_to_300_K_meV": -108, "band_gap_at_300_K_in_r²SCAN_eV": 3.91, "by_vibrations_at_a_fixed_lattice": {"slope_at_300_K_meV_per_K": -0.64, "zero_point_shift_meV": -539, "shift_at_300_K_meV": -634}, "by_thermal_expansion": {"slope_at_300_K_meV_per_K": -0.09, "zero_point_shift_meV": -40, "shift_at_300_K_meV": -53}, "valence_edge_at_a_fixed_lattice": {"at": "Γ", "slope_at_300_K_meV_per_K": 0.39, "zero_point_shift_meV": 304, "shift_at_300_K_meV": 363}, "conduction_edge_at_a_fixed_lattice": {"at": "a point near k = (0.55, 0.13, 0.02)", "slope_at_300_K_meV_per_K": -0.25, "zero_point_shift_meV": -235, "shift_at_300_K_meV": -271}, "frohlich_coupling": {"hole": 4.2, "electron": 2.5}, "frohlich_binding_meV": {"hole": 318, "electron": 186}, "frohlich_mass_m_e": {"hole": 3.7, "electron": 1.3}, "mean_electronic_permittivity": 4.5, "mean_static_permittivity": 17.1, "mean_polar_phonon_meV": 75, "mean_phonon_meV": 52, "rms_displacement_along_one_axis_pm": {"O": {"0 K": 5.2, "300 K": 7.0}, "Ge": {"0 K": 3.3, "300 K": 5.6}, "Zr": {"0 K": 3.1, "300 K": 5.4}}, "volume_change_in_a_learned_potential_percent": {"0 K": 0.71, "300 K": 0.97}, "axes_change_at_300_K_in_a_learned_potential_percent": {"a": 0.27, "c": 0.43}}, "ground_state": {"method": "r²SCAN", "program": "our DFT code", "energy_above_hull_meV_per_atom": 0, "band_gap_eV": 4.6, "magnetic_order": "none"}, "notes_on_the_results": {"notes": ["A second learned potential, PET-MAD, gives its own expansion, likewise of a structure that it relaxed, which moves the gap by −39 meV at 0 K and −50 meV at 300 K, with a slope of −0.080 meV/K.", "Halving that mesh moves the shifts at 0 and 300 K by 8 and 9 meV, and the slope by 0.03 meV/K.", "In VASP's runs for the vibrations, the gap between the wave vectors of the ground state's edges is 4.56 eV before any shift."]}, "run_times": {"this_property": ["Our DFT code, r²SCAN single point, 8 runs (12 atoms): from 4 s (75 k-points) to 7 s (288 k-points) on 4 vCPUs (Intel Xeon), summing to 53 s.", "Our DFT code, r²SCAN DFPT permittivity and Born charges with their ground state (12 atoms, 75 k-points, 144-point k-mesh for the field's response in a reduced basis): 1.8 min on 16 vCPUs (AMD EPYC).", "The learned potential PET-OMAD, relaxation, and quasi-harmonic phonons in supercells (12-atom unit cell): 75 s on 4 vCPUs (AMD EPYC).", "Our DFT code, r²SCAN single point with band energies, 8 runs (12 atoms, 75 k-points): from 3 s (bands at 1 k-point) to 6 s (bands at 37 k-points) on 4 vCPUs, summing to 42 s.", "The learned potential PET-MAD, relaxation, and quasi-harmonic phonons in supercells (12-atom unit cell): 2.1 min on 4 vCPUs (AMD EPYC)."]}}